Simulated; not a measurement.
{"formula": "Ba2Mg6Si3", "space_group": "P-62m", "property": "orbital make-up of the electronic states", "method": {"name": "r²SCAN, with Löwdin's projections of the states", "program": "our DFT code", "known_error": "In our tests on 61 crystals, our DFT code and VASP agreed within 0.05 eV on a centre and 1 point on a share nine times in ten, but another choice of orbitals often changes a share by 10 to 60% of itself, and typically moves a centre by 0.1 eV, or by 0.3 for an early metal's d and 0.7 for a metal's p."}, "notes": ["Our DFT code projects the states on free atoms' orbitals, made orthogonal by Löwdin's method, and our own script averages over energy, so counts and shares are approximate.", "A shell's centre is the mean energy of the middle 80% of its filled states, over all its element's atoms, and its marks are the means around their 10% and 90% points. Its count includes its share of the bonds, so a formally empty shell has one too.", "Energies are from the Fermi level, and states are counted down to −17 eV. A shell may have gaps between its marks, so its centre is a mean and needn't be a level. Weight in a distant band can pull a mark far out, and the centre too.", "Densities of states are of both spins, and are converged to about 5%, except beside narrow peaks and in dips. Those at the Fermi level are averaged over about 0.1 eV, so beside a steep edge they take in its tail.", "The rest of the states lies in shells that aren't named, such as most elements' outer s, or in no orbital, as between the atoms. Most metals' empty p shells aren't projected on, so their neighbours' counts and shares take in part of that weight.", "The empty d shell of Ba is projected on for the shares, and not for the counts.", "The d shell of Ba is wide enough to take in part of the neighbours' states, so its weight at the Fermi level can be too high.", "These states are calculated without spin–orbit coupling, which would split Ba 5p."], "structure": {"cell": {"a": 8.461, "c": 4.608}, "sites": [["Ba", "2c", "1/3", "2/3", 0], ["Mg", "3f", 0.2034, 0, 0], ["Mg", "3g", 0.7032, 0, 0.5], ["Si", "3g", 0.365, 0, 0.5]], "relaxed_in": "r²SCAN", "starting_structure": "a calculated one from the Alexandria database"}, "values": {"filled_shells": {"Ba 5p": {"electrons_per_atom": 6.0, "centre_eV": -13.66, "lower_mark_eV": -13.8, "upper_mark_eV": -13.4}, "Si 3p": {"electrons_per_atom": 4.3, "centre_eV": -1.87, "lower_mark_eV": -3.6, "upper_mark_eV": -0.7}}, "states_at_the_fermi_level_per_eV_per_atom": 0.39, "mean_states_per_eV_per_atom_in_ranges_from_the_fermi_level": {"−1.5 to 0 eV": 0.54, "−0.3 to 0 eV": 0.41, "0 to 0.3 eV": 0.38, "0 to 1.5 eV": 0.26}, "shares_at_the_fermi_level_percent": {"Ba 5d": 34, "Si 3p": 29, "the rest": 37}, "states_at_the_fermi_level_per_eV_per_atom_of_its_element": {"Ba 5d": 0.74, "Si 3p": 0.42}}, "ground_state": {"method": "r²SCAN", "program": "our DFT code", "energy_above_hull_meV_per_atom": 49, "magnetic_order": "none"}, "notes_on_the_results": {"notes": ["Within 1.5 eV of the Fermi level the density of states, per eV and atom and averaged over about 0.1 eV, is highest (0.91) at −1.15 eV. It stays above half of that from −1.73 to −0.88 eV, which reaches beyond those 1.5 eV. Within 1.5 eV of the Fermi level it is lowest (0.069) at +0.60 eV."]}, "run_times": {"this_property": ["Our DFT code, r²SCAN single point with density of states, 2 runs (11 atoms, 200 k-points, 1,134-point k-mesh for the density of states): 21 to 22 s each on 16 vCPUs (AMD EPYC).", "Of these, the runs added for the analysis of the shells (methods run: r²SCAN) used 5.6 vCPU-minutes.", "Of these, the runs added for the analysis of the Fermi level (methods run: r²SCAN) used 5.9 vCPU-minutes.", "A calculation may also rest on runs that weren't added for it."]}}